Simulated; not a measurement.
{"formula": "CoPS", "space_group": "Pbca", "property": "electric field gradients and quadrupole couplings", "method": {"name": "r²SCAN", "program": "dft", "known_error": "In our tests on 74 crystals, 83 quadrupole couplings of various elements lay typically 10% from the measured ones, and within 25% four times in five, though small ones can be far off."}, "notes": ["The gradients are for atoms at rest. Vzz is the tensor's principal value of largest size. A coupling is the size of eQVzz/h, for the isotope's tabulated quadrupole moment Q (Stone, IAEA, INDC(NDS)-0833, 2021).", "The remaining notes are on the crystal's structure and ground state.", "The gap in r²SCAN is typically 20 to 30% too narrow, by our tests."], "values": {"sites": {"Co": {"Vzz_1e21_V_per_m2": -2.11, "asymmetry": 0.08, "Vzz_axis": "at 49° to its shortest bond (to P)", "isotope": "59Co", "quadrupole_coupling_size_MHz": 21.4, "highest_NQR_line_MHz": 4.58}, "P": {"Vzz_1e21_V_per_m2": 9.77, "asymmetry": 0.16}, "S": {"Vzz_1e21_V_per_m2": 7.88, "asymmetry": 0.2, "isotope": "33S", "quadrupole_coupling_size_MHz": 13.2, "highest_NQR_line_MHz": 6.65}}}, "structure": {"cell": {"a": 5.404, "b": 5.462, "c": 10.826}, "sites": [["Co", "8c", 0.0051, 0.1845, 0.1256], ["P", "8c", 0.1204, 0.6862, 0.5684], ["S", "8c", 0.1156, 0.0767, 0.3233]], "relaxed_in": "r²SCAN", "starting_structure": "a guess, made by putting other elements into another crystal's structure, and relaxing or resizing it with learned potentials"}, "ground_state": {"method": "r²SCAN", "program": "dft", "energy_above_hull_meV_per_atom": 0, "magnetic_order": "none"}, "notes_on_the_results": {"notes": ["Among the atoms of Co, Vzz lies along 4 different directions.", "By Löwdin's projections, Co's d orbitals hold 7.90 electrons, and dxy + dx²−y² − (dxz + dyz)/2 − dz² is −0.07, with z along the axis of Vzz. These counts move charge from anions to cations, so they compare only between sites with like neighbours, and to about 0.03 electron. A positive imbalance makes Vzz more positive, but uneven p orbitals, which aren't counted, often outweigh it."]}, "run_times": {"this_property": ["r²SCAN single point with electric field gradients (24 atoms, 144 k-points): 15 s on 16 vCPUs (AMD EPYC).", "r²SCAN single point (24 atoms, 144 k-points): 14 s on 16 vCPUs (AMD EPYC).", "Together these used 7.7 vCPU-minutes."]}}